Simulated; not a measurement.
{"formula": "SrRh2P2", "space_group": "P3_221", "property": "band gap under pressure", "method": {"name": "r²SCAN, from cells of slightly less and more volume with the shape and atoms relaxed, at 0 K", "program": "our DFT code", "known_error": "In our tests of r²SCAN on nine mostly stiff crystals without moments, the gap's dE/d ln V was on average 1.0 eV from the measured one and its dE/dP 7 meV per GPa, though a soft crystal's error per GPa can be many times that."}, "caution": "The crystal's structure or ground state is in some doubt; see the notes after the results.", "structure": {"cell": {"a": 6.732, "c": 7.057}, "sites": [["Sr", "3a", 0.4005, 0, "2/3"], ["Rh", "3a", 0.8722, 0, "2/3"], ["Rh", "3b", 0.4838, 0, "1/6"], ["P", "6c", 0.1195, 0.7817, 0.0415]], "relaxed_in": "r²SCAN", "starting_structure": "a calculated one from the Open Quantum Materials Database"}, "values": {"gap_slope_with_pressure_meV_per_GPa": 11.8, "gap_slope_with_log_volume_eV": -1.45, "least_direct_gap_slope_with_log_volume_eV": -1.38, "hydrostatic_bulk_modulus_GPa": 124}, "ground_state": {"method": "r²SCAN", "program": "our DFT code", "energy_above_hull_meV_per_atom": 0, "band_gap_eV": 0.18, "magnetic_order": "none"}, "notes_on_the_results": {"notes": ["With 1% less and more volume (steps of 0.01 in ln V), and the shape and atoms relaxed, the pressure changes by +1.27 and −1.21 GPa, which is a bulk modulus of 124 GPa. Each 1% of volume changes a by 0.35% and c by 0.30%.", "The r²SCAN gap changes by +15 meV when squeezed and by −14 meV when stretched, so dE/d ln V is −1.45 eV and dE/dP is 11.8 meV per GPa.", "The least direct gap changes by +14 meV when squeezed and by −14 meV when stretched, so its dE/d ln V is −1.38 eV and its dE/dP is 11.2 meV per GPa.", "The remaining notes are on the crystal's structure and ground state.", "An estimate puts this formula's other structure higher. It rests on a stored DFT result in ABINIT's r²SCAN, shifted by a fit to the scale of our DFT code's r²SCAN. Only the shift depends on a structure that a learned potential relaxed.", "In r²SCAN, a gap as narrow as this crystal's is often half the real one, or less."]}, "run_times": {"this_property": ["Our DFT code, r²SCAN relaxation in a fixed cell, 5 runs (15 atoms, 144 k-points): from 14 s (1 step) to 33 s (4 steps) on 16 vCPUs (Intel Xeon), summing to 1.7 min.", "Our DFT code, r²SCAN single point with band energies, 3 runs (15 atoms, 5×5×5 k-mesh, bands at 77 k-points): 19 to 27 s each on 16 vCPUs (Intel Xeon), summing to 65 s.", "Together these used 45 vCPU-minutes."]}}